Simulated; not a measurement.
{"formula": "Zr", "space_group": "P6_3/mmc", "property": "dilute substitutional solute", "of": {"solute": "Cr"}, "method": {"name": "r²SCAN supercell, relaxed in a fixed cell and corrected for its strain", "program": "dft", "known_error": "In pure non-magnetic metals, plain r²SCAN missed 22 measured heats of solution by 0.13 eV on average and up to 0.5, 32 changes of volume by 0.6 Å³ and up to 3.8, with transition metals' the worst, and 18 bindings with a vacancy by 0.07 eV and up to 0.2, and all three heats at saturation were 0.3 to 0.7 eV too high."}, "notes": ["One atom of Cr took the place of one of Zr in a supercell of 48 atoms that repeats every 10.3 Å, and the atoms were relaxed in the fixed cell.", "No site between the atoms was calculated. Each relaxation kept its starting symmetry, so a lower form with less would have been missed. Zero-point motion and the entropy of vibrations are left out."], "values": {"replaces": "Zr", "heat_of_solution_from_its_element_eV": 0.78, "heat_of_solution_at_saturation_eV": 0.78, "change_of_volume_Å3_per_solute_atom": -7.4, "solute_moment_μB": 3.8}, "structure": {"cell": {"a": 3.246, "c": 5.153}, "sites": [["Zr", "2c", "1/3", "2/3", 0.25]], "relaxed_in": "r²SCAN", "starting_structure": "a measured one from the Crystallography Open Database"}, "ground_state": {"method": "r²SCAN", "program": "dft", "energy_above_hull_meV_per_atom": 12, "magnetic_order": "none"}, "notes_on_the_results": {"notes": ["Its heat of solution is 0.78 eV, counted from antiferromagnetic bcc Cr (space group Im-3m). None of the compounds of Cr that were calculated would form first, so the heat at saturation is the same. The higher that is, the less dissolves. r²SCAN puts the magnetic metal Cr too low in energy beside many of its compounds, so a heat that is counted from it may be some tenths of an eV too high, above all where the solute loses its moment.", "Relaxing moves the nearest atoms: 12 Zr by 0.04 Å inwards on average. By the cell's stress and the host's bulk modulus, each atom of Cr would shrink the crystal by 7.4 Å³, or 31% of a mean atom's volume. The Cr has a moment of 3.78 μB. A real solute's may fluctuate or be screened, which this calculation can't show, and its size and heat depend on it. The cell has a net moment of 3.64 μB, along the solute's. The host's largest moments, up to 0.12 μB, are on 1 Zr at 5.2 Å from the solute's site.", "The remaining notes are on the crystal's structure and ground state.", "r²SCAN puts another form of this element lower, and its energy above the hull is measured from that."]}, "run_times": {"this_property": ["Choice of a supercell: 3 s on 16 vCPUs (AMD EPYC).", "r²SCAN single point, 3 runs (2 atoms, 3,600 k-points): 5 to 8 s each on 4 vCPUs (AMD EPYC), summing to 20 s.", "r²SCAN single point, 2 runs (48 atoms, spin-polarised): 70 s (3×3×3 k-mesh) and 3.8 min (150 k-points) on 16 vCPUs (AMD EPYC).", "r²SCAN relaxation in a fixed cell, 3 runs (48 atoms, 3×3×3 k-mesh): from 43 s (4 steps) to 3.9 min (spin-polarised, 5 steps) on 16 vCPUs, summing to 6.5 min.", "Together these used 3.1 vCPU-hours.", "Its runs, timed or not, include those on the perfect crystal, but not any shared ones behind its elements' energies and its competing phases."]}}